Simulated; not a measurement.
{"formula": "Y8CuAg2", "space_group": "Cm", "property": "electric field gradients and quadrupole couplings", "method": {"name": "r²SCAN", "program": "dft", "known_error": "In our tests on 74 crystals, none a known magnet or with a U, 83 quadrupole couplings lay typically 10% from the measured ones, but small ones can be far off, and in four salts with nearly degenerate d orbitals Fe's Mössbauer splittings were mostly 1.6 to 3 times too large."}, "notes": ["The gradients are for atoms at rest. Vzz is the tensor's principal value of largest size. A coupling is the size of eQVzz/h, for the isotope's tabulated quadrupole moment Q (Stone, IAEA, INDC(NDS)-0833, 2021). A site's number counts its element's sites in the structure's order.", "The gradients are those of the magnetic state, whose order, uneven filling of the orbitals or slight distortion can give a site a gradient or an asymmetry that the structure's symmetry forbids. Where it makes a site's atoms differ, the largest is given. An NQR line leaves out the hyperfine field of that order, which would split it."], "caution": "Some of these results are doubtful; see the notes after them.", "values": {"sites": {"Y1": {"Vzz_1e21_V_per_m2": null}, "Y2": {"Vzz_1e21_V_per_m2": -3.84, "asymmetry": 0.01}, "Y3": {"Vzz_1e21_V_per_m2": -5.08, "asymmetry": 0.91}, "Y4": {"Vzz_1e21_V_per_m2": 4.09, "asymmetry": 0.42}, "Y5": {"Vzz_1e21_V_per_m2": -3.03, "asymmetry": 0.31}, "Cu": {"Vzz_1e21_V_per_m2": -3.57, "asymmetry": 0.62, "Vzz_axis": "along b", "isotope": "63Cu", "quadrupole_coupling_size_MHz": 19.0, "highest_NQR_line_MHz": 10.1}, "Ag": {"Vzz_1e21_V_per_m2": -2.88, "asymmetry": 0.52}}}, "structure": {"cell": {"a": 7.26, "b": 16.745, "c": 5.992, "beta": 121.11}, "sites": [["Y", "2a", 0, 0, 0], ["Y", "2a", 0.4605, 0, 0.6897], ["Y", "4b", -0.0076, 0.1144, 0.4793], ["Y", "4b", 0.219, 0.3034, 0.8112], ["Y", "4b", 0.4346, 0.1191, 0.1467], ["Cu", "2a", 0.7, 0, 0.4676], ["Ag", "4b", 0.2147, 0.2296, 0.3155]], "relaxed_in": "r²SCAN", "starting_structure": "a calculated one from the Alexandria database"}, "ground_state": {"method": "r²SCAN", "program": "dft", "energy_above_hull_meV_per_atom": 108, "magnetic_order": "ferromagnetic", "kind_of_order_is_decided_in_this_method": false}, "notes_on_the_results": {"notes": ["In 10²¹ V/m², Vzz comes out as −5.32 (asymmetry 0.38) at Y1. That isn't given as a value, since it changes much with the k-points.", "At Cu, a coarser mesh of k-points changes the gradient by 6%.", "By Löwdin's projections, Cu's d orbitals hold 9.65 electrons, and dxy + dx²−y² − (dxz + dyz)/2 − dz² is 0.00, with z along the axis of Vzz. These counts move charge from anions to cations, so they compare only between sites with like neighbours, and to about 0.03 electron. A positive imbalance makes Vzz more positive, but uneven p orbitals, which aren't counted, often outweigh it.", "At Y2, Y3, Y4, Y5 and Ag, a coarser mesh of k-points may change the gradient by up to a quarter, or by 0.04 × 10²¹ V/m² where it is small.", "Where the asymmetry is near 1, Vzz's sign and axis say little.", "The remaining notes are on the crystal's structure and ground state.", "The magnetic order is undecided, since the lowest states are too close to rank with confidence. DFT often gives a metal weak moments that the real one lacks, so this one's may not be real."]}, "run_times": {"this_property": ["r²SCAN single point with electric field gradients, 2 runs (11 atoms, spin-polarised): 6.1 min (325 k-points) and 8.2 min (648 k-points) on 16 vCPUs (Intel Xeon).", "r²SCAN single point, 2 runs (11 atoms, 325 k-points, spin-polarised): 5.6 to 8.0 min each on 16 vCPUs (Intel Xeon).", "Together these used 7.4 vCPU-hours."]}}